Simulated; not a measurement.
{"formula": "V2WAl", "space_group": "P4/mmm", "property": "plasma frequency and Fermi velocity", "method": {"name": "r²SCAN", "program": "The DFT code and BoltzTraP2 26.3.1", "known_error": "In our tests on 28 metals, its plasma frequencies missed the measured ones by 13% in the median and were mostly too high, most of all in the magnets Fe and FeSn, at 1.7 and 2.6 times the measured."}, "notes": ["BoltzTraP2 interpolated the bands from 1086 irreducible k-points. The sums over the Fermi surface are at 300 K, without spin–orbit coupling. The plasma frequency is Drude's, unscreened. All electrons are taken to have one mean free path λ, which isn't calculated. Correlations that make electrons heavier are left out.", "These are the figures of the magnetic order that is given, and can change much with that order.", "The remaining notes are on the crystal's structure and ground state.", "r²SCAN can give a metal moments that are too large, or that the real one lacks, and can choose the wrong order."], "values": {"plasma_frequency_eV": 3.48, "rms_fermi_velocity_1e5_m_per_s": 2.9, "resistivity_times_mean_free_path_1e-16_ohm_m2": 13.6, "lowest_plasma_frequency_eV": 3.2, "highest_plasma_frequency_eV": 3.98, "resistivity_times_mean_free_path_along_best_axis_1e-16_ohm_m2": 11.9, "resistivity_times_mean_free_path_along_worst_axis_1e-16_ohm_m2": 14.6}, "structure": {"cell": {"a": 4.234, "c": 3.212}, "sites": [["V", "2e", 0, 0.5, 0.5], ["W", "1a", 0, 0, 0], ["Al", "1c", 0.5, 0.5, 0]], "relaxed_in": "r²SCAN", "starting_structure": "a calculated one from the Alexandria database"}, "ground_state": {"method": "r²SCAN", "program": "dft", "energy_above_hull_meV_per_atom": 51, "magnetic_order": "antiferromagnetic"}, "notes_on_the_results": {"notes": ["The plasma frequency is 3.20 eV in the ab plane and 3.98 along c, with a root mean square of 3.48. On their own k-mesh, these sums have 0.79 states per eV and atom at the Fermi level.", "The resistivity times λ is 14.6 × 10⁻¹⁶ Ω m² in the ab plane and 11.9 along c, with a harmonic mean of 13.6."]}, "run_times": {"this_property": ["r²SCAN single point with band energies, 8 runs (8 atoms, 1,792 k-points, spin-polarised): from 21 s (bands at 75 k-points) to 45 s (bands at 320 k-points) on 16 vCPUs (Intel Xeon), summing to 4.2 min.", "BoltzTraP2, band interpolation and Boltzmann transport, 4 runs (8 atoms, 12 bands): from 4 s (75 irreducible k-points) to 15 s (1,086 irreducible k-points) on 4 vCPUs (AMD EPYC), summing to 31 s.", "Together these used 69 vCPU-minutes."]}}